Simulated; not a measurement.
{"formula": "Sr2ZrPd3Sb4", "space_group": "P-4m2", "property": "plasma frequency and Fermi velocity", "method": {"name": "r²SCAN", "program": "The DFT code and BoltzTraP2 26.3.1", "known_error": "In our tests on 28 metals, its plasma frequencies missed the measured ones by 13% in the median and were mostly too high, most of all in the magnets Fe and FeSn, at 1.7 and 2.6 times the measured."}, "notes": ["The sums over the Fermi surface are at 300 K, without spin–orbit coupling. The plasma frequency is Drude's, unscreened. All electrons are taken to have one mean free path λ, which isn't calculated. Correlations that make electrons heavier are left out."], "caution": "Some of these results are doubtful; see the notes after them.", "structure": {"cell": {"a": 4.593, "c": 11.658}, "sites": [["Sr", "2g", 0, 0.5, 0.2659], ["Zr", "1a", 0, 0, 0], ["Pd", "1b", 0.5, 0.5, 0], ["Pd", "2g", 0, 0.5, 0.6263], ["Sb", "1c", 0.5, 0.5, 0.5], ["Sb", "1d", 0, 0, 0.5], ["Sb", "2g", 0, 0.5, 0.8575]], "relaxed_in": "r²SCAN", "starting_structure": "a calculated one from the Alexandria database"}, "values": {"plasma_frequency_eV": 3.01, "rms_fermi_velocity_1e5_m_per_s": 4.04, "resistivity_times_mean_free_path_1e-16_ohm_m2": 30.2, "lowest_plasma_frequency_eV": 0.92, "highest_plasma_frequency_eV": 3.63, "resistivity_times_mean_free_path_along_best_axis_1e-16_ohm_m2": 21.8, "resistivity_times_mean_free_path_along_worst_axis_1e-16_ohm_m2": 130}, "ground_state": {"method": "r²SCAN", "program": "dft", "energy_above_hull_meV_per_atom": 59, "magnetic_order": "none"}, "notes_on_the_results": {"notes": ["The plasma frequency is 3.63 eV in the ab plane and 0.92 along c, with a root mean square of 3.01. On their own k-mesh, these sums have 0.52 states per eV and atom at the Fermi level.", "The resistivity times λ is 21.8 × 10⁻¹⁶ Ω m² in the ab plane and 130 along c, with a harmonic mean of 30.2.", "These figures aren't quite converged: between the two densest k-meshes that were used, the lowest, the middle and the highest plasma frequency differ by 0.00, 0.17 and 0.17 eV, and their root mean square by 4%.", "A check of the slopes at some points suggests that the interpolation makes the plasma frequency about 3% too low."]}, "run_times": {"this_property": ["r²SCAN single point with band energies (10 atoms, 196 k-points, bands at 40 k-points): 37 s on 4 vCPUs (AMD EPYC).", "r²SCAN single point with band energies, 20 runs (10 atoms, 196 k-points): from 10 s (bands at 216 k-points) to 75 s (bands at 1,416 k-points) on 16 vCPUs (AMD EPYC), summing to 17 min.", "BoltzTraP2, band interpolation and Boltzmann transport, 5 runs (10 atoms): from 3 s (4 bands, 40 irreducible k-points) to 14 s (5 bands, 1,350 irreducible k-points) on 4 vCPUs (Intel Xeon), summing to 28 s.", "BoltzTraP2, band interpolation and Boltzmann transport, 2 runs (10 atoms, 5 bands): 69 s (3,705 irreducible k-points) and 8.3 min (9,912 irreducible k-points) on 32 vCPUs (AMD EPYC).", "Together these used 9.7 vCPU-hours."]}}